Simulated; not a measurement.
{"formula": "Sr6Ag5Sn", "space_group": "Cmmm", "property": "electric field gradients and quadrupole couplings", "method": {"name": "r²SCAN", "program": "dft", "known_error": "In our tests on 74 crystals, 83 quadrupole couplings of various elements lay typically 10% from the measured ones, and within 25% four times in five, though small ones can be far off."}, "notes": ["The gradients are for atoms at rest. Vzz is the tensor's principal value of largest size. A coupling is the size of eQVzz/h, for the isotope's tabulated quadrupole moment Q (Stone, IAEA, INDC(NDS)-0833, 2021). A site's number counts its element's sites in the structure's order.", "Spin–orbit coupling is left out, which can move the gradients at and beside Sn. In our tests it moved some heavy elements' by next to nothing, and Bi's in Bi₂Se₃ by over half."], "caution": "Some of these results are doubtful; see the notes after them.", "values": {"sites": {"Sr1": {"Vzz_1e21_V_per_m2": 2.79, "asymmetry": 0.26, "Vzz_axis": "along b", "isotope": "87Sr", "quadrupole_coupling_size_MHz": 20.6, "highest_NQR_line_MHz": 3.41}, "Sr2": {"Vzz_1e21_V_per_m2": -2.19, "asymmetry": 0.54, "Vzz_axis": "along its bonds to Ag and Sn", "isotope": "87Sr", "quadrupole_coupling_size_MHz": 16.1, "highest_NQR_line_MHz": 2.62}, "Ag1": {"Vzz_1e21_V_per_m2": -0.98, "asymmetry": 0.34}, "Ag2": {"Vzz_1e21_V_per_m2": null}, "Ag3": {"Vzz_1e21_V_per_m2": -1.2, "asymmetry": 0.62}, "Sn": {"Vzz_1e21_V_per_m2": -6.38, "asymmetry": 0.59}}}, "structure": {"cell": {"a": 5.513, "b": 16.54, "c": 7.979}, "sites": [["Sr", "4k", 0, 0, 0.2465], ["Sr", "8n", 0, 0.3333, 0.2502], ["Ag", "2b", 0.5, 0, 0], ["Ag", "4i", 0, 0.1659, 0], ["Ag", "4j", 0, 0.1653, 0.5], ["Sn", "2c", 0.5, 0, 0.5]], "relaxed_in": "r²SCAN", "starting_structure": "a calculated one from the Alexandria database"}, "ground_state": {"method": "r²SCAN", "program": "dft", "energy_above_hull_meV_per_atom": 74, "magnetic_order": "none"}, "notes_on_the_results": {"notes": ["In 10²¹ V/m², Vzz comes out as +0.56 (asymmetry 0.02) at Ag2. That isn't given as a value, since it changes much with the k-points.", "At Ag1, Ag3 and Sn, a coarser mesh of k-points may change the gradient by up to a quarter, or by 0.04 × 10²¹ V/m² where it is small."]}, "run_times": {"this_property": ["r²SCAN single point with electric field gradients, 2 runs (12 atoms): 17 s (540 k-points) and 18 s (300 k-points) on 16 vCPUs."]}}